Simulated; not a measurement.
{"material": "NbNi₃ on Ge(111)", "family": "metallic compounds on silicon and germanium", "design": {"semiconductor": "Ge", "face": "(111)", "contact": "NbNi3"}, "name": "NbNi₃ on Ge(111)", "semiconductor": "Ge", "semiconductor_face": "(111)", "contact": "NbNi3", "contact_structure": "relaxed from COD 1522733", "contact_space_group": "Pmmn", "spin": "none, so any magnetic order is left out", "terminating_element": null, "segregated_element": null, "method": "Periodic cells of alternating semiconductor and contact, each with two interfaces and its own orientation of the contact, which takes the strain. The learned potential PET-MAD chose each cell's endings and arrangement. Our DFT code then relaxed all but the semiconductor's middle in r²SCAN (PAW, 480 eV). A barrier joins r²SCAN's Fermi level to the bulk's HSE06 band edges through the electrostatic potential in that middle, with spin–orbit coupling in the valence edge. It and the interface energy are means of the cell's two interfaces. The interface energy is against the bulk semiconductor and the strained contact, whose strain energy is the learned potential's, at the chemical potentials given, which are in the middle of any range that is left free, and against the pure element for any added atoms. That with no reservoir has each cell at the potentials that favour it least, of those that the two crystals allow. A relaxation has settled once its forces are under 0.12 eV/Å and the next step promises under 0.03 eV, or once they are under 0.35 eV/Å and two steps have gained under 0.03 eV.", "check_against_measurements": {"summary": "This method failed its comparison with measurements on such contacts. Against published barriers of 12 compound contacts on Si and Ge, half of them sputtered nitrides and most with one reading, it was 0.30 eV off (root mean square). The difference between two contacts was 0.36 eV off, which is worse than the 0.26 eV of predicting none, and had the right sign in only 7 of 18 pairs that differ by 0.2 eV or more. Three of the nitrides, including the worst miss, had an amorphous layer at the interface, which the calculation lacks, but it fails without them too. SiGe and interface energies are unchecked. So these values are this method's, and aren't known to be a real contact's.", "properties": {}}, "known_limit": "In the comparison with measurements, six of the seven contacts on Ge whose electron barriers were calculated under 0.35 eV measure 0.49 to 0.60 eV. So a low calculated electron barrier on Ge, or a high one for holes, is probably not a real contact's.", "notes": ["every interface is clean and at 0 K; the search lets the outer 3 to 4 Å of each crystal mix, which for a reactive metal can take up most or all of the contact, as that may be only 11 Å thick", "the search is short and can miss the lowest arrangement, and the barriers have no image lowering or band bending", "the k-mesh is shifted to leave out the zone's centre, so states at a band's very edge aren't sampled; a negative barrier means that the Fermi level lies in the band, and its size is rough", "VASP supplied the band edges' small steps from the k-mesh to the true extrema, and the spin–orbit shift"], "caution": "Some of these results are doubtful; see the notes after them.", "electron_barrier_eV": 0.51, "hole_barrier_eV": 0.14, "hse06_band_gap_eV": 0.65, "interface_energy_J_per_m2": 0.73, "interface_energy_with_no_reservoir_J_per_m2": 0.84, "values_are": "means over the cells", "cells_without_a_result": 0, "barrier_standard_error_eV": 0.08, "barrier_standard_error_is": "from the 0.14 eV by which such a contact's cells usually scatter", "chemical_potentials_against_the_elements_eV": {"Ge": 0.0, "Nb": -0.56, "Ni": -0.19}, "cells": [{"contact_face": "(011)", "contact_strains_percent": [2.5, -4.8], "area_angstrom2": 55.8, "formula": "Ge59Nb16Ni49", "electron_barrier_eV": 0.41, "hole_barrier_eV": 0.24, "interface_energy_J_per_m2": 0.63, "rough_electron_barriers_at_the_semiconductors_upper_and_lower_faces_from_the_field_in_its_middle_eV": [0.31, 0.51], "k_mesh": [4, 4, 1], "largest_force_eV_per_angstrom": 0.068, "relaxation_settled": true, "thickest_mixed_layer_angstrom": 0.1, "contact_atoms": 65, "contact_atoms_over_3.6_angstrom_from_the_semiconductors": 41, "structure_from_the_learned_potential": {"lattice_angstrom": [[8.027, 0.0, 0.0], [-4.013, 6.951, 0.0], [-4.372, 2.112, 37.896]], "species": ["Ni", "Ni", "Ni", "Ni", "Ni", "Ni", "Nb", "Nb", "Nb", "Nb", "Ni", "Ni", "Ni", "Ni", "Ni", "Ni", "Ge", "Ni", "Ge", "Ge", "Ge", "Ge", "Ge", "Ge", "Ge", "Ge", "Ge", "Ge", "Ge", "Ge", "Ge", "Ge", "Ge", "Ge", "Ge", "Ge", "Ge", "Ge", "Ge", "Ge", "Ge", "Ge", "Ge", "Ge", "Ge", "Ge", "Ge", "Ge", "Ge", "Ge", "Ge", "Ge", "Ge", "Ge", "Ge", "Ge", "Ge", "Ge", "Ge", "Ge", "Ge", "Ge", "Ge", "Ge", "Ge", "Ge", "Ge", "Ge", "Ge", "Ge", "Ge", "Ge", "Ge", "Ge", "Ge", "Ge", "Ni", "Ni", "Ni", "Ni", "Ni", "Ni", "Nb", "Nb", "Nb", "Nb", "Ni", "Ni", "Ni", "Ni", "Ni", "Ni", "Ni", "Ni", "Ni", "Ni", "Ni", "Ni", "Nb", "Nb", "Nb", "Nb", "Ni", "Ni", "Ni", "Ni", "Ni", "Ni", "Ni", "Ni", "Ni", "Ni", "Ni", "Ni", "Nb", "Nb", "Nb", "Nb", "Ni", "Ni", "Ni", "Ni", "Ni", "Ni"], "cartesian_positions_angstrom": [[-1.46, 6.115, -15.31], [0.475, 2.598, -15.172], [2.758, 1.598, -14.973], [0.75, 5.075, -14.972], [6.356, 1.357, -14.306], [4.286, 4.797, -14.332], [0.718, 0.336, -14.03], [-1.362, 3.938, -14.027], [4.149, 0.084, -13.512], [2.131, 3.555, -13.506], [4.508, 2.595, -13.171], [2.496, 6.093, -13.164], [-0.009, 2.317, -12.517], [2.304, 1.323, -12.199], [0.289, 4.817, -12.198], [-1.978, 5.812, -12.045], [4.018, 4.636, -11.94], [5.93, 1.114, -11.839], [0.13, 0.274, -11.227], [-1.706, 3.459, -11.223], [-0.03, 6.94, -10.949], [1.733, 3.322, -10.953], [0.008, 0.025, -8.717], [-1.978, 3.466, -8.714], [1.991, 3.463, -8.536], [0.007, 6.953, -8.527], [4.041, 4.648, -7.852], [6.05, 1.172, -7.796], [-0.02, 4.626, -7.761], [1.991, 1.14, -7.761], [2.007, 1.158, -5.325], [0.0, 4.634, -5.325], [6.02, 1.158, -5.325], [4.013, 4.634, -5.325], [4.013, 2.317, -4.506], [2.007, 5.793, -4.506], [0.0, 2.317, -4.506], [-2.007, 5.793, -4.506], [4.013, 2.317, -2.048], [2.007, 5.793, -2.048], [0.0, 2.317, -2.048], [-2.007, 5.793, -2.048], [-2.007, 3.476, -1.229], [-4.013, 6.951, -1.229], [2.007, 3.476, -1.229], [0.0, 6.951, -1.229], [6.02, 3.476, 1.229], [4.013, 6.951, 1.229], [2.007, 3.476, 1.229], [0.0, 6.951, 1.229], [0.0, 4.634, 2.048], [2.007, 1.158, 2.048], [4.013, 4.634, 2.048], [6.02, 1.158, 2.048], [0.0, 4.634, 4.506], [2.007, 1.158, 4.506], [4.013, 4.634, 4.506], [6.02, 1.158, 4.506], [2.007, 5.793, 5.325], [4.013, 2.317, 5.325], [-2.007, 5.793, 5.325], [0.0, 2.317, 5.325], [0.007, 2.326, 7.762], [-2.0, 5.8, 7.763], [1.992, 5.788, 7.82], [4.001, 2.314, 7.827], [0.005, 0.008, 8.572], [-1.998, 3.485, 8.581], [1.99, 3.472, 8.663], [-0.015, 6.944, 8.662], [0.224, 0.139, 10.996], [-1.772, 3.618, 11.009], [1.647, 3.29, 11.11], [-0.35, 6.745, 11.109], [2.172, 5.896, 12.171], [4.157, 2.406, 12.187], [2.13, 1.238, 12.172], [0.141, 4.725, 12.245], [-0.158, 2.235, 12.247], [-2.164, 5.708, 12.245], [5.88, 1.084, 13.428], [3.872, 4.559, 13.428], [0.187, 0.115, 13.637], [-1.83, 3.588, 13.639], [1.674, 3.27, 14.065], [-0.352, 6.778, 14.064], [2.02, 5.809, 14.524], [4.046, 2.345, 14.545], [-2.403, 5.573, 15.098], [-0.397, 2.097, 15.092], [-0.141, 4.561, 15.301], [1.852, 1.078, 15.333], [5.495, 0.862, 15.831], [3.487, 4.342, 15.831], [5.748, 3.329, 16.156], [3.736, 6.799, 16.15], [1.246, 3.047, 16.686], [-0.758, 6.52, 16.686], [3.595, 2.086, 17.007], [1.587, 5.559, 17.0], [-0.935, 1.784, 17.656], [-2.946, 5.26, 17.669], [-0.56, 4.32, 17.819], [1.447, 0.844, 17.825], [4.959, 0.554, 18.509], [2.951, 4.031, 18.514], [5.177, 3.0, 18.824], [3.172, 6.47, 18.824], [-1.145, 6.299, 19.188], [0.858, 2.822, 19.191], [3.077, 1.787, 19.54], [1.072, 5.26, 19.538], [6.592, 1.496, 20.171], [4.572, 4.965, 20.207], [0.944, 0.554, 20.362], [-1.062, 4.03, 20.36], [4.413, 0.238, 21.057], [2.404, 3.713, 21.079], [4.767, 2.768, 21.3], [2.766, 6.232, 21.301], [-1.746, 5.952, 21.886], [0.288, 2.492, 21.892], [2.504, 1.451, 22.264], [0.496, 4.931, 22.261]]}, "structure_relaxed_in_r2scan": {"lattice_angstrom": [[8.027, 0.0, 0.0], [-4.013, 6.951, 0.0], [-4.389, 2.128, 37.849]], "species": ["Ni", "Ni", "Ni", "Ni", "Ni", "Ni", "Nb", "Nb", "Nb", "Nb", "Ni", "Ni", "Ni", "Ni", "Ni", "Ni", "Ge", "Ni", "Ge", "Ge", "Ge", "Ge", "Ge", "Ge", "Ge", "Ge", "Ge", "Ge", "Ge", "Ge", "Ge", "Ge", "Ge", "Ge", "Ge", "Ge", "Ge", "Ge", "Ge", "Ge", "Ge", "Ge", "Ge", "Ge", "Ge", "Ge", "Ge", "Ge", "Ge", "Ge", "Ge", "Ge", "Ge", "Ge", "Ge", "Ge", "Ge", "Ge", "Ge", "Ge", "Ge", "Ge", "Ge", "Ge", "Ge", "Ge", "Ge", "Ge", "Ge", "Ge", "Ge", "Ge", "Ge", "Ge", "Ge", "Ge", "Ni", "Ni", "Ni", "Ni", "Ni", "Ni", "Nb", "Nb", "Nb", "Nb", "Ni", "Ni", "Ni", "Ni", "Ni", "Ni", "Ni", "Ni", "Ni", "Ni", "Ni", "Ni", "Nb", "Nb", "Nb", "Nb", "Ni", "Ni", "Ni", "Ni", "Ni", "Ni", "Ni", "Ni", "Ni", "Ni", "Ni", "Ni", "Nb", "Nb", "Nb", "Nb", "Ni", "Ni", "Ni", "Ni", "Ni", "Ni"], "cartesian_positions_angstrom": [[-1.474, 6.091, -15.264], [0.466, 2.579, -15.138], [2.768, 1.582, -14.933], [0.748, 5.068, -14.948], [6.363, 1.35, -14.276], [4.281, 4.784, -14.323], [0.71, 0.32, -13.987], [-1.375, 3.91, -13.989], [4.143, 0.065, -13.478], [2.142, 3.558, -13.512], [4.513, 2.588, -13.158], [2.504, 6.098, -13.146], [0.005, 2.304, -12.505], [2.328, 1.336, -12.182], [0.298, 4.808, -12.19], [-1.944, 5.835, -11.99], [4.03, 4.634, -11.911], [5.938, 1.113, -11.805], [0.159, 0.266, -11.223], [-1.681, 3.471, -11.229], [-0.006, 6.926, -10.928], [1.725, 3.327, -10.958], [0.0, 0.017, -8.713], [-1.98, 3.456, -8.716], [1.996, 3.47, -8.54], [-0.004, 6.95, -8.52], [4.048, 4.644, -7.851], [6.041, 1.167, -7.801], [-0.026, 4.623, -7.767], [1.979, 1.143, -7.768], [2.007, 1.158, -5.325], [0.0, 4.634, -5.325], [6.02, 1.158, -5.325], [4.013, 4.634, -5.325], [4.013, 2.317, -4.506], [2.007, 5.793, -4.506], [0.0, 2.317, -4.506], [-2.007, 5.793, -4.506], [4.013, 2.317, -2.048], [2.007, 5.793, -2.048], [0.0, 2.317, -2.048], [-2.007, 5.793, -2.048], [-2.007, 3.476, -1.229], [-4.013, 6.951, -1.229], [2.007, 3.476, -1.229], [0.0, 6.951, -1.229], [6.02, 3.476, 1.229], [4.013, 6.951, 1.229], [2.007, 3.476, 1.229], [0.0, 6.951, 1.229], [0.0, 4.634, 2.048], [2.007, 1.158, 2.048], [4.013, 4.634, 2.048], [6.02, 1.158, 2.048], [0.0, 4.634, 4.506], [2.007, 1.158, 4.506], [4.013, 4.634, 4.506], [6.02, 1.158, 4.506], [2.007, 5.793, 5.325], [4.013, 2.317, 5.325], [-2.007, 5.793, 5.325], [0.0, 2.317, 5.325], [0.002, 2.315, 7.774], [-2.002, 5.79, 7.774], [1.986, 5.785, 7.819], [3.991, 2.31, 7.823], [-0.003, -0.005, 8.582], [-2.01, 3.471, 8.587], [1.985, 3.472, 8.662], [-0.018, 6.947, 8.663], [0.205, 0.124, 11.004], [-1.792, 3.6, 11.011], [1.641, 3.295, 11.117], [-0.354, 6.756, 11.119], [2.153, 5.874, 12.157], [4.148, 2.395, 12.164], [2.093, 1.221, 12.151], [0.09, 4.699, 12.194], [-0.174, 2.226, 12.225], [-2.181, 5.703, 12.224], [5.867, 1.082, 13.375], [3.862, 4.556, 13.376], [0.202, 0.128, 13.669], [-1.814, 3.601, 13.673], [1.685, 3.299, 14.036], [-0.326, 6.782, 14.041], [2.067, 5.837, 14.526], [4.074, 2.363, 14.533], [-2.394, 5.577, 15.093], [-0.388, 2.099, 15.086], [-0.11, 4.577, 15.29], [1.894, 1.101, 15.303], [5.534, 0.882, 15.811], [3.527, 4.358, 15.812], [5.764, 3.336, 16.172], [3.756, 6.808, 16.169], [1.254, 3.051, 16.688], [-0.749, 6.523, 16.689], [3.609, 2.091, 16.989], [1.601, 5.565, 16.985], [-0.927, 1.79, 17.662], [-2.939, 5.267, 17.674], [-0.558, 4.324, 17.812], [1.45, 0.848, 17.812], [4.956, 0.554, 18.493], [2.95, 4.032, 18.496], [5.169, 2.998, 18.818], [3.16, 6.469, 18.822], [-1.143, 6.304, 19.183], [0.867, 2.83, 19.181], [3.081, 1.797, 19.534], [1.072, 5.267, 19.533], [6.598, 1.505, 20.172], [4.578, 4.975, 20.2], [0.941, 0.559, 20.337], [-1.069, 4.028, 20.338], [4.404, 0.244, 21.045], [2.39, 3.718, 21.067], [4.753, 2.772, 21.282], [2.75, 6.234, 21.28], [-1.76, 5.951, 21.846], [0.269, 2.49, 21.866], [2.477, 1.455, 22.25], [0.474, 4.924, 22.242]]}}, {"contact_face": "(011)", "contact_strains_percent": [2.5, -4.8], "area_angstrom2": 55.8, "formula": "Ge57Nb12Ni45", "electron_barrier_eV": 0.5, "hole_barrier_eV": 0.15, "interface_energy_J_per_m2": 0.69, "k_mesh": [4, 4, 1], "largest_force_eV_per_angstrom": 0.051, "relaxation_settled": true, "thickest_mixed_layer_angstrom": 0.0, "contact_atoms": 57, "contact_atoms_over_3.6_angstrom_from_the_semiconductors": 32, "structure_from_the_learned_potential": {"lattice_angstrom": [[8.027, 0.0, 0.0], [-4.013, 6.951, 0.0], [-2.019, -1.359, 35.231]], "species": ["Ni", "Ni", "Nb", "Nb", "Nb", "Nb", "Ni", "Ni", "Ni", "Ni", "Ni", "Ni", "Ni", "Ni", "Ni", "Ni", "Ni", "Ge", "Ge", "Ge", "Ge", "Ge", "Ge", "Ge", "Ge", "Ge", "Ge", "Ge", "Ge", "Ge", "Ge", "Ge", "Ge", "Ge", "Ge", "Ge", "Ge", "Ge", "Ge", "Ge", "Ge", "Ge", "Ge", "Ge", "Ge", "Ge", "Ge", "Ge", "Ge", "Ge", "Ge", "Ge", "Ge", "Ge", "Ge", "Ge", "Ge", "Ge", "Ge", "Ge", "Ge", "Ge", "Ge", "Ge", "Ge", "Ge", "Ge", "Ge", "Ge", "Ge", "Ge", "Ge", "Ge", "Ge", "Ni", "Ni", "Ni", "Ni", "Ni", "Ni", "Ni", "Ni", "Ni", "Ni", "Nb", "Nb", "Nb", "Nb", "Ni", "Ni", "Ni", "Ni", "Ni", "Ni", "Ni", "Ni", "Ni", "Ni", "Ni", "Ni", "Nb", "Nb", "Nb", "Nb", "Ni", "Ni", "Ni", "Ni", "Ni", "Ni", "Ni", "Ni", "Ni", "Ni"], "cartesian_positions_angstrom": [[0.001, 5.085, -14.884], [4.014, 5.111, -14.867], [-1.99, 6.677, -14.651], [1.991, 6.677, -14.651], [4.013, 2.63, -14.12], [-0.001, 2.611, -14.027], [2.022, 4.162, -13.756], [-2.02, 4.163, -13.755], [0.002, 0.145, -13.247], [4.015, 0.151, -13.187], [2.023, 1.573, -12.745], [6.006, 1.573, -12.744], [0.002, 4.673, -12.384], [4.015, 4.525, -12.236], [2.04, 6.031, -12.045], [-2.035, 6.032, -12.045], [0.002, 2.236, -11.593], [4.014, 2.099, -11.455], [-1.87, 3.713, -11.253], [1.878, 3.71, -11.254], [4.014, 6.824, -10.986], [0.003, 6.566, -10.89], [-1.996, 3.506, -8.718], [2.008, 3.507, -8.717], [-4.006, 6.957, -8.549], [0.008, 6.902, -8.484], [4.019, 4.618, -7.798], [2.016, 1.2, -7.8], [6.024, 1.2, -7.8], [0.005, 4.577, -7.762], [2.007, 1.158, -5.325], [0.0, 4.634, -5.325], [6.02, 1.158, -5.325], [4.013, 4.634, -5.325], [4.013, 2.317, -4.506], [2.007, 5.793, -4.506], [0.0, 2.317, -4.506], [-2.007, 5.793, -4.506], [4.013, 2.317, -2.048], [2.007, 5.793, -2.048], [0.0, 2.317, -2.048], [-2.007, 5.793, -2.048], [-2.007, 3.476, -1.229], [-4.013, 6.951, -1.229], [2.007, 3.476, -1.229], [0.0, 6.951, -1.229], [6.02, 3.476, 1.229], [4.013, 6.951, 1.229], [2.007, 3.476, 1.229], [0.0, 6.951, 1.229], [0.0, 4.634, 2.048], [2.007, 1.158, 2.048], [4.013, 4.634, 2.048], [6.02, 1.158, 2.048], [0.0, 4.634, 4.506], [2.007, 1.158, 4.506], [4.013, 4.634, 4.506], [6.02, 1.158, 4.506], [2.007, 5.793, 5.325], [4.013, 2.317, 5.325], [-2.007, 5.793, 5.325], [0.0, 2.317, 5.325], [-2.011, 5.74, 7.779], [2.004, 5.738, 7.779], [-0.004, 2.351, 7.805], [4.008, 2.352, 7.804], [4.009, 6.942, 8.499], [-0.004, 6.942, 8.498], [6.014, 3.466, 8.737], [2.002, 3.465, 8.737], [-0.006, 0.262, 10.888], [4.008, 0.262, 10.888], [1.998, 3.53, 11.272], [6.012, 3.53, 11.272], [6.012, 1.084, 11.863], [1.998, 1.084, 11.862], [-0.009, 2.447, 12.132], [4.004, 2.448, 12.132], [-2.019, 5.617, 12.439], [1.995, 5.618, 12.439], [-0.013, 0.092, 13.104], [4.002, 0.092, 13.103], [1.996, 2.955, 13.572], [6.009, 2.955, 13.571], [4.001, 4.563, 13.595], [-0.012, 4.563, 13.594], [6.007, 0.459, 14.464], [1.994, 0.46, 14.462], [-0.012, 2.078, 14.652], [4.002, 2.078, 14.652], [1.995, 4.911, 15.22], [-2.018, 4.912, 15.219], [-0.011, 6.306, 15.565], [4.001, 6.306, 15.565], [1.995, 2.51, 16.002], [6.008, 2.514, 15.998], [-0.011, 3.931, 16.252], [4.001, 3.931, 16.252], [1.995, 6.788, 16.948], [-2.018, 6.793, 16.94], [-0.016, 1.439, 17.133], [4.006, 1.439, 17.133], [1.994, 4.31, 17.816], [-2.02, 4.305, 17.812], [-0.01, 5.876, 18.04], [4.002, 5.876, 18.04], [1.996, 1.846, 18.632], [6.009, 1.841, 18.656], [-0.009, 3.254, 19.005], [3.999, 3.253, 19.005], [-2.018, 6.362, 19.394], [1.996, 6.349, 19.422], [-0.018, 0.83, 19.687], [4.008, 0.83, 19.686]]}, "structure_relaxed_in_r2scan": {"lattice_angstrom": [[8.027, 0.0, 0.0], [-4.013, 6.951, 0.0], [-2.023, -1.346, 35.188]], "species": ["Ni", "Ni", "Nb", "Nb", "Nb", "Nb", "Ni", "Ni", "Ni", "Ni", "Ni", "Ni", "Ni", "Ni", "Ni", "Ni", "Ni", "Ge", "Ge", "Ge", "Ge", "Ge", "Ge", "Ge", "Ge", "Ge", "Ge", "Ge", "Ge", "Ge", "Ge", "Ge", "Ge", "Ge", "Ge", "Ge", "Ge", "Ge", "Ge", "Ge", "Ge", "Ge", "Ge", "Ge", "Ge", "Ge", "Ge", "Ge", "Ge", "Ge", "Ge", "Ge", "Ge", "Ge", "Ge", "Ge", "Ge", "Ge", "Ge", "Ge", "Ge", "Ge", "Ge", "Ge", "Ge", "Ge", "Ge", "Ge", "Ge", "Ge", "Ge", "Ge", "Ge", "Ge", "Ni", "Ni", "Ni", "Ni", "Ni", "Ni", "Ni", "Ni", "Ni", "Ni", "Nb", "Nb", "Nb", "Nb", "Ni", "Ni", "Ni", "Ni", "Ni", "Ni", "Ni", "Ni", "Ni", "Ni", "Ni", "Ni", "Nb", "Nb", "Nb", "Nb", "Ni", "Ni", "Ni", "Ni", "Ni", "Ni", "Ni", "Ni", "Ni", "Ni"], "cartesian_positions_angstrom": [[0.007, 5.076, -14.869], [4.019, 5.107, -14.848], [-1.981, 6.663, -14.616], [2.0, 6.66, -14.623], [4.025, 2.606, -14.095], [0.004, 2.591, -14.004], [2.038, 4.151, -13.759], [-2.019, 4.16, -13.761], [0.01, 0.148, -13.232], [4.027, 0.131, -13.163], [2.05, 1.565, -12.72], [6.001, 1.564, -12.72], [0.015, 4.643, -12.397], [4.016, 4.484, -12.224], [2.049, 6.038, -12.041], [-2.026, 6.036, -12.023], [0.008, 2.229, -11.569], [4.021, 2.059, -11.391], [-1.858, 3.722, -11.245], [1.877, 3.727, -11.237], [4.024, 6.801, -10.977], [0.018, 6.49, -10.881], [-2.016, 3.514, -8.713], [2.008, 3.52, -8.705], [-4.012, 6.976, -8.546], [-0.003, 6.926, -8.484], [4.011, 4.636, -7.801], [2.006, 1.214, -7.805], [6.012, 1.209, -7.806], [-0.008, 4.592, -7.768], [2.007, 1.158, -5.325], [0.0, 4.634, -5.325], [6.02, 1.158, -5.325], [4.013, 4.634, -5.325], [4.013, 2.317, -4.506], [2.007, 5.793, -4.506], [0.0, 2.317, -4.506], [-2.007, 5.793, -4.506], [4.013, 2.317, -2.048], [2.007, 5.793, -2.048], [0.0, 2.317, -2.048], [-2.007, 5.793, -2.048], [-2.007, 3.476, -1.229], [-4.013, 6.951, -1.229], [2.007, 3.476, -1.229], [0.0, 6.951, -1.229], [6.02, 3.476, 1.229], [4.013, 6.951, 1.229], [2.007, 3.476, 1.229], [0.0, 6.951, 1.229], [0.0, 4.634, 2.048], [2.007, 1.158, 2.048], [4.013, 4.634, 2.048], [6.02, 1.158, 2.048], [0.0, 4.634, 4.506], [2.007, 1.158, 4.506], [4.013, 4.634, 4.506], [6.02, 1.158, 4.506], [2.007, 5.793, 5.325], [4.013, 2.317, 5.325], [-2.007, 5.793, 5.325], [0.0, 2.317, 5.325], [-1.999, 5.737, 7.784], [2.014, 5.737, 7.784], [-0.006, 2.348, 7.808], [4.007, 2.348, 7.808], [4.017, 6.942, 8.486], [0.005, 6.942, 8.486], [6.012, 3.457, 8.733], [1.998, 3.458, 8.734], [-0.003, 0.301, 10.874], [4.01, 0.303, 10.874], [2.007, 3.498, 11.256], [6.02, 3.498, 11.255], [6.014, 1.076, 11.861], [2.0, 1.076, 11.86], [-0.008, 2.471, 12.123], [4.006, 2.471, 12.123], [-2.027, 5.622, 12.468], [1.987, 5.622, 12.469], [-0.014, 0.106, 13.087], [3.999, 0.105, 13.087], [1.99, 2.959, 13.592], [6.003, 2.956, 13.59], [4.0, 4.578, 13.598], [-0.014, 4.578, 13.598], [6.006, 0.457, 14.451], [1.992, 0.46, 14.45], [-0.015, 2.084, 14.635], [3.998, 2.083, 14.635], [1.993, 4.921, 15.218], [-2.019, 4.923, 15.215], [-0.012, 6.325, 15.558], [4.002, 6.323, 15.558], [1.99, 2.52, 15.999], [6.003, 2.522, 15.992], [-0.016, 3.945, 16.253], [3.997, 3.946, 16.252], [1.992, 6.816, 16.95], [-2.024, 6.818, 16.944], [-0.021, 1.448, 17.108], [4.001, 1.449, 17.107], [1.994, 4.313, 17.816], [-2.019, 4.308, 17.804], [-0.012, 5.868, 18.021], [4.0, 5.871, 18.023], [1.992, 1.827, 18.617], [6.004, 1.83, 18.63], [-0.007, 3.238, 18.984], [3.998, 3.239, 18.984], [-2.018, 6.341, 19.395], [1.995, 6.331, 19.416], [-0.022, 0.829, 19.669], [4.01, 0.826, 19.663]]}}, {"contact_face": "(100)", "contact_strains_percent": [4.8, 1.9], "area_angstrom2": 97.6, "formula": "Ge104Nb27Ni84", "electron_barrier_eV": 0.62, "hole_barrier_eV": 0.04, "interface_energy_J_per_m2": 0.87, "rough_electron_barriers_at_the_semiconductors_upper_and_lower_faces_from_the_field_in_its_middle_eV": [0.68, 0.55], "k_mesh": [4, 4, 1], "largest_force_eV_per_angstrom": 0.066, "relaxation_settled": true, "thickest_mixed_layer_angstrom": 1.9, "contact_atoms": 111, "contact_atoms_over_3.6_angstrom_from_the_semiconductors": 72, "structure_from_the_learned_potential": {"lattice_angstrom": [[-2.007, 10.427, 0.0], [-8.027, -6.951, 0.0], [4.0, -0.255, 38.266]], "species": ["Nb", "Nb", "Nb", "Ni", "Ni", "Nb", "Ni", "Ni", "Ni", "Ni", "Ni", "Ni", "Ni", "Ni", "Ni", "Ni", "Ge", "Ni", "Ni", "Ni", "Ni", "Ni", "Ni", "Nb", "Nb", "Ni", "Ni", "Nb", "Ni", "Ni", "Ni", "Ni", "Ge", "Ge", "Ge", "Ge", "Ge", "Ge", "Ge", "Ge", "Ge", "Ge", "Ge", "Ge", "Ge", "Ge", "Ge", "Ge", "Ge", "Ge", "Ge", "Ge", "Ge", "Ge", "Ge", "Ge", "Ge", "Ge", "Ge", "Ge", "Ge", "Ge", "Ge", "Ge", "Ge", "Ge", "Ge", "Ge", "Ge", "Ge", "Ge", "Ge", "Ge", "Ge", "Ge", "Ge", "Ge", "Ge", "Ge", "Ge", "Ge", "Ge", "Ge", "Ge", "Ge", "Ge", "Ge", "Ge", "Ge", "Ge", "Ge", "Ge", "Ge", "Ge", "Ge", "Ge", "Ge", "Ge", "Ge", "Ge", "Ge", "Ge", "Ge", "Ge", "Ge", "Ge", "Ge", "Ge", "Ge", "Ge", "Ge", "Ge", "Ge", "Ge", "Ge", "Ge", "Ge", "Ge", "Ge", "Ge", "Ge", "Ge", "Ge", "Ge", "Ge", "Ge", "Ge", "Ge", "Ni", "Ge", "Ge", "Ge", "Ge", "Ge", "Ge", "Nb", "Nb", "Ni", "Nb", "Nb", "Ni", "Ni", "Ge", "Ni", "Ni", "Ni", "Ni", "Ni", "Ni", "Ni", "Ni", "Ni", "Ni", "Ni", "Ni", "Ni", "Ni", "Ni", "Ni", "Ni", "Ni", "Ni", "Ni", "Nb", "Nb", "Nb", "Nb", "Ni", "Ni", "Ni", "Ni", "Ni", "Ni", "Ni", "Ni", "Ni", "Ni", "Ni", "Ni", "Nb", "Nb", "Nb", "Nb", "Ni", "Ni", "Ni", "Ni", "Ni", "Ni", "Ni", "Ni", "Ni", "Ni", "Ni", "Ni", "Nb", "Nb", "Nb", "Nb", "Ni", "Ni", "Ni", "Ni", "Ni", "Ni", "Ni", "Ni", "Ni", "Ni", "Ni", "Ni", "Nb", "Nb", "Nb", "Nb"], "cartesian_positions_angstrom": [[-2.035, 6.104, -15.038], [-6.064, 2.61, -15.014], [-3.03, -0.826, -14.995], [-6.542, 5.192, -15.032], [-3.947, 4.248, -15.013], [-7.04, -4.277, -14.92], [-4.519, 7.004, -14.999], [-4.941, -2.65, -14.96], [-7.974, 0.82, -14.962], [-0.876, 0.773, -14.925], [-7.601, -1.755, -14.939], [-3.563, 1.744, -14.943], [-2.508, 8.681, -14.942], [-1.514, 3.488, -14.93], [-5.532, 0.024, -14.926], [-8.512, 3.516, -14.918], [-4.938, 5.464, -13.15], [-5.217, -4.133, -12.989], [-3.044, 7.204, -12.978], [-8.552, -0.567, -12.966], [-6.975, 3.813, -12.962], [-4.063, 0.305, -12.939], [-1.518, -0.674, -12.919], [-1.951, 1.89, -12.955], [-6.063, -1.541, -12.932], [-2.615, 4.627, -12.922], [-4.543, 2.964, -12.915], [-8.972, 2.051, -12.917], [-3.457, -2.395, -12.88], [-6.511, 1.172, -12.874], [-7.312, -5.677, -12.798], [-8.217, -3.107, -12.784], [-6.611, -3.823, -11.239], [-2.005, 6.167, -11.153], [-6.232, 2.749, -11.075], [-3.875, 8.282, -11.043], [-0.287, 0.148, -11.031], [-4.33, -1.09, -11.03], [-3.849, 1.666, -11.004], [-7.339, -0.048, -10.988], [-1.802, 3.527, -10.919], [-3.978, 7.067, -8.774], [-6.06, -3.517, -8.753], [-4.03, 0.036, -8.71], [-6.069, 3.449, -8.673], [-8.041, -6.917, -8.606], [-7.96, 0.016, -8.597], [-1.981, 3.504, -8.492], [-4.047, 4.7, -7.869], [-4.028, -2.319, -7.819], [-8.037, 4.648, -7.8], [-1.987, 8.129, -7.798], [-7.976, -2.307, -7.766], [-2.019, 1.153, -7.766], [-5.99, 1.176, -7.743], [-8.027, -2.317, -5.325], [-2.007, 8.11, -5.325], [-6.02, 1.158, -5.325], [-8.027, 4.634, -5.325], [-2.007, 1.158, -5.325], [-4.013, 4.634, -5.325], [-4.013, -2.317, -5.325], [-6.02, -1.158, -4.506], [-8.027, 2.317, -4.506], [-4.013, 2.317, -4.506], [-6.02, 5.793, -4.506], [-8.027, -4.634, -4.506], [-2.007, 5.793, -4.506], [-2.007, -1.158, -4.506], [-6.02, -1.158, -2.048], [-8.027, 2.317, -2.048], [-4.013, 2.317, -2.048], [-6.02, 5.793, -2.048], [-8.027, -4.634, -2.048], [-2.007, 5.793, -2.048], [-2.007, -1.158, -2.048], [-4.013, 0.0, -1.229], [-6.02, 3.476, -1.229], [-2.007, 3.476, -1.229], [-4.013, 6.951, -1.229], [-6.02, -3.476, -1.229], [-8.027, 0.0, -1.229], [-2.007, 10.427, -1.229], [-4.013, 0.0, 1.229], [-6.02, 3.476, 1.229], [-2.007, 3.476, 1.229], [-4.013, 6.951, 1.229], [-6.02, -3.476, 1.229], [-8.027, 0.0, 1.229], [0.0, 0.0, 1.229], [-2.007, 1.158, 2.048], [-4.013, 4.634, 2.048], [-8.027, -2.317, 2.048], [-2.007, 8.11, 2.048], [-4.013, -2.317, 2.048], [-6.02, 1.158, 2.048], [-8.027, 4.634, 2.048], [-2.007, 1.158, 4.506], [-4.013, 4.634, 4.506], [-8.027, -2.317, 4.506], [-2.007, 8.11, 4.506], [-4.013, -2.317, 4.506], [-6.02, 1.158, 4.506], [-8.027, 4.634, 4.506], [-8.027, -4.634, 5.325], [-2.007, 5.793, 5.325], [-6.02, -1.158, 5.325], [-8.027, 2.317, 5.325], [-2.007, -1.158, 5.325], [-4.013, 2.317, 5.325], [-6.02, 5.793, 5.325], [-2.013, 5.725, 7.745], [-8.075, -4.651, 7.74], [-8.081, 2.361, 7.753], [-3.984, 2.357, 7.792], [-1.974, -1.157, 7.8], [-6.021, -1.168, 7.84], [-6.061, 5.812, 7.886], [-8.077, 0.028, 8.515], [-3.978, 0.029, 8.607], [-3.949, 6.947, 8.634], [-6.052, 3.447, 8.62], [-6.153, -3.497, 8.713], [-1.981, 3.464, 8.747], [-0.026, 0.036, 8.768], [-8.527, 0.157, 10.939], [-3.224, 7.206, 11.013], [-7.259, -3.623, 11.024], [-1.644, 3.309, 11.028], [-3.859, 0.32, 11.055], [-6.154, 3.284, 11.07], [-1.147, 0.988, 11.126], [-8.906, 2.769, 11.158], [-6.179, -1.13, 11.28], [-3.64, 4.564, 11.244], [-1.02, 5.165, 12.95], [-8.022, 5.158, 12.973], [-1.544, 7.885, 12.97], [-2.017, -1.659, 13.012], [-5.005, 1.771, 13.029], [-4.518, -0.895, 13.011], [-5.448, 4.442, 13.013], [-4.104, -3.377, 13.013], [-7.1, 0.065, 13.06], [-2.521, 0.926, 13.043], [-0.028, 0.036, 13.044], [-0.521, 2.567, 13.062], [-6.532, -2.645, 13.078], [-7.482, 2.604, 13.056], [-3.509, 6.096, 13.1], [-2.998, 3.471, 13.188], [-8.588, -0.248, 15.039], [-7.522, -5.476, 15.047], [-2.995, 7.55, 15.054], [-6.978, 4.054, 15.059], [-8.008, -2.912, 15.057], [-6.566, 1.475, 15.067], [-3.979, 0.528, 15.07], [-5.542, -3.759, 15.082], [-1.504, -0.217, 15.074], [-3.543, -2.0, 15.082], [-4.529, 3.25, 15.086], [-2.516, 4.972, 15.084], [-9.065, 2.374, 15.117], [-6.093, -1.078, 15.127], [-2.027, 2.366, 15.178], [-5.023, 5.827, 15.228], [-9.533, 0.845, 17.135], [-5.529, 4.271, 17.163], [-2.513, 0.805, 17.149], [-6.515, -2.642, 17.135], [-3.415, 6.112, 17.157], [-7.47, 2.618, 17.138], [-4.47, -0.865, 17.137], [-8.438, -4.335, 17.143], [-7.102, 0.102, 17.136], [-3.09, 3.595, 17.153], [-0.06, 0.1, 17.139], [-4.097, -3.367, 17.152], [-8.972, -1.769, 17.135], [-4.97, 1.694, 17.136], [-3.971, 8.658, 17.144], [-7.974, 5.172, 17.152], [-8.533, -0.21, 19.184], [-4.519, 3.253, 19.204], [-1.503, -0.223, 19.2], [-5.515, -3.706, 19.206], [-2.553, 4.96, 19.195], [-6.563, 1.484, 19.192], [-3.561, -2.003, 19.201], [-7.565, -5.478, 19.204], [-2.953, 7.492, 19.204], [-6.962, 4.009, 19.215], [-3.955, 0.527, 19.194], [-7.959, -2.949, 19.186], [-9.07, 2.394, 19.196], [-5.057, 5.863, 19.196], [-2.047, 2.386, 19.183], [-6.065, -1.086, 19.192], [-9.536, 0.844, 21.236], [-5.499, 4.343, 21.275], [-2.508, 0.833, 21.242], [-6.516, -2.661, 21.233], [-3.477, 6.101, 21.254], [-7.462, 2.624, 21.258], [-4.458, -0.86, 21.24], [-8.475, -4.336, 21.231], [-7.097, 0.114, 21.234], [-3.075, 3.567, 21.229], [-0.07, 0.096, 21.258], [-4.065, -3.403, 21.268], [-8.98, -1.761, 21.218], [-4.972, 1.717, 21.25], [-3.978, 8.661, 21.263], [-7.98, 5.171, 21.28]]}, "structure_relaxed_in_r2scan": {"lattice_angstrom": [[-2.007, 10.427, 0.0], [-8.027, -6.951, 0.0], [3.991, -0.264, 38.253]], "species": ["Nb", "Nb", "Nb", "Ni", "Ni", "Nb", "Ni", "Ni", "Ni", "Ni", "Ni", "Ni", "Ni", "Ni", "Ni", "Ni", "Ge", "Ni", "Ni", "Ni", "Ni", "Ni", "Ni", "Nb", "Nb", "Ni", "Ni", "Nb", "Ni", "Ni", "Ni", "Ni", "Ge", "Ge", "Ge", "Ge", "Ge", "Ge", "Ge", "Ge", "Ge", "Ge", "Ge", "Ge", "Ge", "Ge", "Ge", "Ge", "Ge", "Ge", "Ge", "Ge", "Ge", "Ge", "Ge", "Ge", "Ge", "Ge", "Ge", "Ge", "Ge", "Ge", "Ge", "Ge", "Ge", "Ge", "Ge", "Ge", "Ge", "Ge", "Ge", "Ge", "Ge", "Ge", "Ge", "Ge", "Ge", "Ge", "Ge", "Ge", "Ge", "Ge", "Ge", "Ge", "Ge", "Ge", "Ge", "Ge", "Ge", "Ge", "Ge", "Ge", "Ge", "Ge", "Ge", "Ge", "Ge", "Ge", "Ge", "Ge", "Ge", "Ge", "Ge", "Ge", "Ge", "Ge", "Ge", "Ge", "Ge", "Ge", "Ge", "Ge", "Ge", "Ge", "Ge", "Ge", "Ge", "Ge", "Ge", "Ge", "Ge", "Ge", "Ge", "Ge", "Ge", "Ge", "Ge", "Ge", "Ni", "Ge", "Ge", "Ge", "Ge", "Ge", "Ge", "Nb", "Nb", "Ni", "Nb", "Nb", "Ni", "Ni", "Ge", "Ni", "Ni", "Ni", "Ni", "Ni", "Ni", "Ni", "Ni", "Ni", "Ni", "Ni", "Ni", "Ni", "Ni", "Ni", "Ni", "Ni", "Ni", "Ni", "Ni", "Nb", "Nb", "Nb", "Nb", "Ni", "Ni", "Ni", "Ni", "Ni", "Ni", "Ni", "Ni", "Ni", "Ni", "Ni", "Ni", "Nb", "Nb", "Nb", "Nb", "Ni", "Ni", "Ni", "Ni", "Ni", "Ni", "Ni", "Ni", "Ni", "Ni", "Ni", "Ni", "Nb", "Nb", "Nb", "Nb", "Ni", "Ni", "Ni", "Ni", "Ni", "Ni", "Ni", "Ni", "Ni", "Ni", "Ni", "Ni", "Nb", "Nb", "Nb", "Nb"], "cartesian_positions_angstrom": [[-2.008, 6.091, -15.013], [-6.044, 2.599, -14.986], [-3.022, -0.829, -14.97], [-6.523, 5.181, -15.01], [-3.943, 4.259, -15.007], [-7.039, -4.26, -14.902], [-4.515, 6.977, -14.996], [-4.935, -2.648, -14.954], [-7.963, 0.82, -14.958], [-0.872, 0.783, -14.912], [-7.551, -1.746, -14.9], [-3.523, 1.754, -14.926], [-2.507, 8.692, -14.935], [-1.514, 3.472, -14.896], [-5.539, 0.01, -14.901], [-8.514, 3.516, -14.888], [-4.919, 5.462, -13.108], [-5.187, -4.136, -12.976], [-3.044, 7.216, -12.959], [-8.538, -0.562, -12.95], [-6.958, 3.803, -12.927], [-4.076, 0.371, -12.927], [-1.502, -0.648, -12.899], [-1.932, 1.886, -12.935], [-6.027, -1.568, -12.894], [-2.63, 4.658, -12.9], [-4.555, 2.996, -12.935], [-8.996, 2.033, -12.877], [-3.459, -2.37, -12.893], [-6.546, 1.201, -12.874], [-7.285, -5.646, -12.749], [-8.241, -3.079, -12.712], [-6.599, -3.822, -11.222], [-2.004, 6.201, -11.122], [-6.223, 2.686, -11.044], [-3.86, 8.284, -11.01], [-0.106, -0.007, -10.973], [-4.217, -0.986, -11.024], [-3.818, 1.754, -10.991], [-7.272, -0.111, -10.969], [-1.819, 3.55, -10.912], [-3.985, 7.069, -8.732], [-6.103, -3.532, -8.735], [-4.035, 0.006, -8.651], [-6.089, 3.444, -8.663], [-8.059, -6.92, -8.558], [-7.985, 0.02, -8.611], [-2.011, 3.514, -8.5], [-4.067, 4.693, -7.88], [-4.051, -2.342, -7.825], [-8.05, 4.637, -7.787], [-1.992, 8.13, -7.78], [-8.004, -2.298, -7.768], [-2.03, 1.161, -7.767], [-6.01, 1.169, -7.746], [-8.027, -2.317, -5.325], [-2.007, 8.11, -5.325], [-6.02, 1.158, -5.325], [-8.027, 4.634, -5.325], [-2.007, 1.158, -5.325], [-4.013, 4.634, -5.325], [-4.013, -2.317, -5.325], [-6.02, -1.158, -4.506], [-8.027, 2.317, -4.506], [-4.013, 2.317, -4.506], [-6.02, 5.793, -4.506], [-8.027, -4.634, -4.506], [-2.007, 5.793, -4.506], [-2.007, -1.158, -4.506], [-6.02, -1.158, -2.048], [-8.027, 2.317, -2.048], [-4.013, 2.317, -2.048], [-6.02, 5.793, -2.048], [-8.027, -4.634, -2.048], [-2.007, 5.793, -2.048], [-2.007, -1.158, -2.048], [-4.013, 0.0, -1.229], [-6.02, 3.476, -1.229], [-2.007, 3.476, -1.229], [-4.013, 6.951, -1.229], [-6.02, -3.476, -1.229], [-8.027, 0.0, -1.229], [-2.007, 10.427, -1.229], [-4.013, 0.0, 1.229], [-6.02, 3.476, 1.229], [-2.007, 3.476, 1.229], [-4.013, 6.951, 1.229], [-6.02, -3.476, 1.229], [-8.027, 0.0, 1.229], [0.0, 0.0, 1.229], [-2.007, 1.158, 2.048], [-4.013, 4.634, 2.048], [-8.027, -2.317, 2.048], [-2.007, 8.11, 2.048], [-4.013, -2.317, 2.048], [-6.02, 1.158, 2.048], [-8.027, 4.634, 2.048], [-2.007, 1.158, 4.506], [-4.013, 4.634, 4.506], [-8.027, -2.317, 4.506], [-2.007, 8.11, 4.506], [-4.013, -2.317, 4.506], [-6.02, 1.158, 4.506], [-8.027, 4.634, 4.506], [-8.027, -4.634, 5.325], [-2.007, 5.793, 5.325], [-6.02, -1.158, 5.325], [-8.027, 2.317, 5.325], [-2.007, -1.158, 5.325], [-4.013, 2.317, 5.325], [-6.02, 5.793, 5.325], [-1.971, 5.725, 7.743], [-8.054, -4.653, 7.741], [-8.061, 2.357, 7.751], [-3.961, 2.348, 7.791], [-1.964, -1.159, 7.807], [-6.01, -1.162, 7.828], [-6.054, 5.81, 7.899], [-8.045, 0.037, 8.521], [-3.968, 0.016, 8.606], [-3.921, 6.928, 8.59], [-6.028, 3.44, 8.598], [-6.139, -3.484, 8.697], [-1.956, 3.469, 8.734], [0.002, 0.028, 8.758], [-8.6, 0.133, 10.926], [-3.266, 7.184, 10.999], [-7.195, -3.633, 11.027], [-1.624, 3.344, 11.028], [-3.86, 0.342, 11.052], [-6.024, 3.102, 11.029], [-1.169, 1.01, 11.093], [-8.902, 2.747, 11.157], [-6.193, -1.116, 11.25], [-3.662, 4.586, 11.23], [-1.026, 5.164, 12.93], [-8.04, 5.189, 12.965], [-1.549, 7.933, 12.995], [-2.02, -1.671, 12.992], [-5.017, 1.738, 13.055], [-4.551, -0.873, 13.012], [-5.456, 4.39, 12.999], [-4.14, -3.334, 12.944], [-7.132, 0.1, 13.021], [-2.533, 0.891, 13.045], [-0.044, 0.065, 13.008], [-0.547, 2.565, 13.065], [-6.542, -2.603, 13.085], [-7.465, 2.667, 13.042], [-3.512, 6.089, 13.113], [-2.998, 3.444, 13.165], [-8.6, -0.265, 15.036], [-7.53, -5.482, 15.053], [-2.998, 7.549, 15.05], [-6.988, 4.056, 15.074], [-8.03, -2.914, 15.057], [-6.585, 1.487, 15.066], [-3.983, 0.538, 15.088], [-5.566, -3.764, 15.075], [-1.508, -0.23, 15.083], [-3.536, -1.985, 15.08], [-4.533, 3.244, 15.086], [-2.526, 4.96, 15.078], [-9.07, 2.362, 15.112], [-6.09, -1.076, 15.122], [-2.018, 2.358, 15.171], [-5.056, 5.836, 15.178], [-9.54, 0.852, 17.133], [-5.524, 4.312, 17.158], [-2.512, 0.832, 17.163], [-6.522, -2.623, 17.142], [-3.465, 6.104, 17.146], [-7.48, 2.62, 17.141], [-4.481, -0.863, 17.146], [-8.457, -4.335, 17.155], [-7.108, 0.099, 17.129], [-3.088, 3.578, 17.158], [-0.067, 0.1, 17.139], [-4.095, -3.373, 17.149], [-8.989, -1.772, 17.132], [-4.978, 1.704, 17.137], [-3.975, 8.657, 17.144], [-7.984, 5.174, 17.151], [-8.533, -0.223, 19.185], [-4.528, 3.249, 19.211], [-1.504, -0.228, 19.201], [-5.527, -3.717, 19.206], [-2.563, 4.958, 19.194], [-6.566, 1.482, 19.197], [-3.553, -1.993, 19.206], [-7.565, -5.478, 19.209], [-2.945, 7.479, 19.203], [-6.962, 4.01, 19.212], [-3.959, 0.528, 19.202], [-7.96, -2.947, 19.191], [-9.069, 2.398, 19.195], [-5.066, 5.872, 19.209], [-2.049, 2.39, 19.199], [-6.063, -1.082, 19.196], [-9.532, 0.866, 21.233], [-5.499, 4.351, 21.284], [-2.51, 0.838, 21.248], [-6.52, -2.647, 21.242], [-3.484, 6.098, 21.267], [-7.479, 2.627, 21.257], [-4.465, -0.86, 21.254], [-8.484, -4.336, 21.24], [-7.096, 0.111, 21.244], [-3.081, 3.56, 21.248], [-0.077, 0.1, 21.27], [-4.077, -3.389, 21.282], [-8.994, -1.761, 21.223], [-4.983, 1.717, 21.26], [-3.972, 8.655, 21.249], [-7.975, 5.172, 21.278]]}}], "notes_on_the_results": {"notes": ["at hole barriers under 0.02 eV the Fermi level is inside r²SCAN's own valence band, whose holes may hold the barrier up", "in 1 of its 3 cells the two crystals have mixed, so the interface isn't abrupt: the barrier there is that of the mixed layer found, and not of the contact's own crystal and face, and the interface energy includes the heat of that reaction, as far as this thin cell and short search let it go", "the search could add or remove atoms at the chemical potentials given, as if from a reservoir, and the interface energy includes what that gained; had the two crystals been their only source, with pure elements left over, the same cells would give 0.84 J/m², or less if those elements reacted in turn"]}, "run_times": ["structure search with the learned potential PET-MAD, 3 runs (114 to 215 atoms): 769 to 952 s each on 16 vCPUs (AMD EPYC, Intel Xeon).", "r²SCAN relaxation in our DFT code, 2 runs (114 to 124 atoms): 165 to 224 s each on 16 vCPUs (AMD EPYC, Intel Xeon).", "r²SCAN single point in our DFT code (124 atoms): 1,003 s on 16 vCPUs (AMD EPYC).", "r²SCAN single point in our DFT code (114 atoms): 180 s on 16 vCPUs (AMD EPYC).", "r²SCAN relaxation in our DFT code (215 atoms): 328 s on 60 vCPUs (AMD EPYC).", "r²SCAN single point in our DFT code (215 atoms): 427 s on 60 vCPUs (AMD EPYC)."]}